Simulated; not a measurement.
{"subject": "Diffusion of Sn along the coincidence interface of Rh(111) with Al-terminated α-Al2O3(0001)", "series": ["Solutes and the host's own atoms diffusing along the coincidence interface of Rh(111) with Al-terminated α-Al2O3(0001), in which the moving element changes", "Diffusion of Sn along interfaces of Rh (fcc), in which the liner or cap changes"], "method": "Plane-wave PAW r²SCAN, at a cutoff of 540 eV, with no spin–orbit coupling, zero-point energy, tunnelling or entropy. The periodic cell has 164 sites and one defect, 9.3 Å from its images. Its size is fixed, as are the atoms at its second interface, 15.2 Å away through the Rh and 9.7 Å on the other side. The perfect crystal's cell has 108 sites, and meshes that are about as dense. A learned potential proposed the defect's forms and the hops between them, some of several atoms at once, from 4.5 Å into the Rh, where heights are negative, to 1.0 Å beyond the interface. The guest wasn't tried on the sites of the Al2O3 or inside that, where it may lie lower. An optimiser of ours then relaxed on r²SCAN's forces the forms that might be lowest, and the forms and saddles of the lowest routes, aiming at 0.03 eV/Å, on 6 k-points and with a Gaussian smearing of 0.25 eV. Those runs had no spin. It passed by those of the host's hops that the potential, corrected by the case's DFT results, put about 0.3 eV or more under their route's top. Hops in which atoms pass from site to site in a ring round the cell were left out. Each relaxed hop was traced from end to end, in steps that move no atom by more than about 1 Å, so a short one may have no points but its ends and its top. No frequencies were calculated. Each energy is a single point on 33 k-points, with a search for lower electronic states, extrapolated from a smearing of 0.15 eV. There the program solves a few k-points and interpolates to the rest, and the search's trials take a coarser mesh. The other methods are such single points on r²SCAN's deciding structures, on 33 k-points, scaled to their own volume of Rh: PBEsol (510 eV, lengths × 0.9943) and RPBE (510 eV, lengths × 1.0142). Lengths, charges and moments are r²SCAN's. A route is a chain of hops that carries Sn on without end, at least partly along the named direction, and its migration barrier is its highest point over that defect's lowest form. A guest and its vacancy or extra atom travel together, within about half the cell's width, so routes on which they part are left out. Each activation energy counts from the lowest state in its own cell, so where the interface binds the mover it can have a higher one than the crystal and still carry more. An activation energy adds the cost of forming that defect from the lowest state of Sn in the same cell, with the host's atoms taken from or given to the perfect crystal.", "known_errors": "In random cases without a gap, a second search, twice as hard and on another potential, changed the easiest direction's value by 0.03 eV on average (2% of the mean value), and by over 0.1 eV in 4 of 32, and the other direction's by 0.02 eV on average (1% of the mean value), and by over 0.1 eV in 3 of 32. In tests, mostly of metals' grain boundaries, a new search in a cell of about twice the area changed the easiest direction's value by 0.15 eV on average (8% of the mean value), and by over 0.1 eV in 7 of 12, and the other direction's by 0.13 eV on average (6% of the mean value), and by over 0.1 eV in 3 of 11. One ordered boundary or interface at 0 K isn't a real one, which is more disordered and has many routes.", "lab_check": "This sort missed its lab check, of activation energies along wires' interfaces. Differences between liners or caps were off by 0.39 eV, or 128% of their measured size. Real liners and caps are often amorphous, and ours are crystals.", "clean_interface": {"method": "r²SCAN", "surface_cells_of_wire_and_partner": [3, 1], "angle_between_their_shortest_lattice_vectors_deg": 30.0, "wire_strain_percent": 0, "partner_principal_strains_percent": [-2.2, -2.2], "wire_thickness_A": 15.2, "partner_thickness_A": 9.7, "wire_atoms_in_a_full_layer": 12, "wire_atoms_added_at_the_interface": 0, "wires_outer_layers": [{"atoms": 12, "spacing_from_the_partners_first_layer_A": 1.94}], "pairs_across_the_interface": {"Rh-Al": {"shortest_A": 2.54, "within_3.16_A": {"pairs_per_nm2": 16.0, "mean_A": 2.54}}, "Rh-O": {"shortest_A": 2.33, "within_2.5_A": {"pairs_per_nm2": 16.0, "mean_A": 2.33}}}, "work_of_separation_J_m2": 1.43, "work_of_parting_one_layer_within_the_wire_J_m2": 4.7, "found_by": "learned potentials' searches over translations and the number of the wire's atoms, with the lowest forms relaxed in r²SCAN. The orientation and termination were chosen, and the interface was kept sharp.", "works_between_the_materials": "They're of this form in a slab with the oxide's far face bare, since a second interface raises them."}, "in_the_perfect_crystal": [{"defect": "Sn on a site", "searched": {"PET-MAD": {"starts": 5, "forms": 1}, "r²SCAN": {"forms": 1}}, "forms": [{"form": "A", "Sn": {"neighbours_A": {"Rh": [2.73, 2.73, 2.73, 2.73, 2.73, 2.73, 2.73, 2.73, 2.73, 2.73, 2.73, 2.73]}, "next_atom_beyond_those_A": 3.8, "Voronoi_volume_A3": 14.4, "from_the_nearest_Rh_site_A": 0.0, "Bader_charge_e": 0.91}, "over_the_lowest_form_eV": {"r²SCAN": 0.0}}], "lowest_form_over_the_lowest_state_of_Sn_here_eV": {"r²SCAN": 0.0, "PBEsol": 0.0, "RPBE": 0.0}}, {"defect": "Sn in place of Rh, with one Rh vacancy", "searched": {"PET-MAD": {"starts": 20, "forms": 4, "paths": 9}, "r²SCAN": {"forms": 2, "paths": 2, "further_tops_looked_at": 1}}, "forms": [{"form": "A", "Sn": {"neighbours_A": {"Rh": [2.67, 2.67, 2.67, 2.67, 2.73, 2.73, 2.79, 2.79, 2.79, 2.79, 2.84]}, "next_atom_beyond_those_A": 3.66, "Voronoi_volume_A3": 15.8, "from_the_nearest_Rh_site_A": 0.15, "Bader_charge_e": 0.87}, "emptiest_Rh_site_before_it_was_emptied": {"neighbours_A": {"Rh": [2.69, 2.69, 2.69, 2.69, 2.69, 2.69, 2.69, 2.69, 2.69, 2.69, 2.69, 2.69]}, "next_atom_beyond_those_A": 3.8, "Voronoi_volume_A3": 13.7}, "nearest_atom_to_that_site_now_A": 2.54, "Sn_to_that_A": 2.54, "over_the_lowest_form_eV": {"r²SCAN": 0.0}}, {"form": "B", "Sn": {"neighbours_A": {"Rh": [2.72, 2.72, 2.72, 2.73, 2.73, 2.73, 2.74, 2.74, 2.74, 2.74, 2.75, 2.75]}, "next_atom_beyond_those_A": 3.79, "Voronoi_volume_A3": 14.5, "from_the_nearest_Rh_site_A": 0.01, "Bader_charge_e": 0.9}, "emptiest_Rh_site_before_it_was_emptied": {"neighbours_A": {"Rh": [2.69, 2.69, 2.69, 2.69, 2.69, 2.69, 2.69, 2.69, 2.69, 2.69, 2.69, 2.69]}, "next_atom_beyond_those_A": 3.8, "Voronoi_volume_A3": 13.7}, "nearest_atom_to_that_site_now_A": 2.61, "Sn_to_that_A": 4.64, "over_the_lowest_form_eV": {"r²SCAN": 0.31}}], "lowest_form_over_the_lowest_state_of_Sn_here_eV": {"r²SCAN": 1.5, "PBEsol": 1.69, "RPBE": 1.39}, "main_hops": [{"hop": 1, "between_forms": ["A", "A"], "atoms_that_move_A": [["Sn", 2.4]], "Sn_at_the_top": {"neighbours_A": {"Rh": [2.49, 2.49, 2.49, 2.49]}, "next_atom_beyond_those_A": 2.97, "Voronoi_volume_A3": 17.8, "Bader_charge_e": 0.93}, "top_over_its_two_ends_eV": {"r²SCAN": [0.87, 0.87]}, "top_over_the_lowest_form_eV": {"r²SCAN": 0.87}}, {"hop": 2, "between_forms": ["A", "B"], "atoms_that_move_A": [["Rh", 2.58]], "Rh_at_the_top": {"neighbours_A": {"Rh": [2.45, 2.46, 2.47, 2.48, 2.87, 2.9, 2.93, 2.94]}, "next_atom_beyond_those_A": 3.42, "Voronoi_volume_A3": 17.2, "Bader_charge_e": 0.07}, "top_over_its_two_ends_eV": {"r²SCAN": [1.92, 1.62]}, "top_over_the_lowest_form_eV": {"r²SCAN": 1.92}}], "lowest_route_in_any_direction": {"hops_in_a_repeat": 7, "repeat_A": 2.69, "highest_hop": 2, "migration_barrier_eV": {"r²SCAN": 1.92, "PBEsol": 2.06, "RPBE": 1.77}}}, {"defect": "Sn as an interstitial, or on a site beside an interstitial Rh atom", "not_calculated": "The learned potential put this defect's forms, and any routes that it found, over 1 eV above another's."}], "at_the_interface": [{"defect": "Sn on a site", "searched": {"PET-MAD": {"starts": 20, "forms": 5}, "r²SCAN": {"forms": 1}}, "forms": [{"form": "A", "Sn": {"height_A": -0.79, "neighbours_A": {"O": [2.19]}, "next_atom_beyond_those_A": 2.66, "Voronoi_volume_A3": 14.6, "from_the_nearest_Rh_site_A": 0.19, "moment_muB": -0.0}, "host_atoms_well_off_their_sites": 1, "over_the_lowest_form_eV": {"r²SCAN": 0.0}}]}, {"defect": "Sn in place of Rh, with one Rh vacancy", "searched": {"PET-MAD": {"starts": 82, "forms": 61, "paths": 195}, "r²SCAN": {"forms": 14, "paths": 6, "further_tops_looked_at": 11}}, "forms": [{"form": "A", "Sn": {"height_A": -0.79, "neighbours_A": {"O": [2.2], "Rh": [2.62, 2.64, 2.76, 2.78, 2.79, 2.8, 2.82, 2.92]}, "next_atom_beyond_those_A": 3.26, "Voronoi_volume_A3": 15.8, "from_the_nearest_Rh_site_A": 0.26, "Bader_charge_e": 1.05, "moment_muB": -0.0}, "emptiest_Rh_site_before_it_was_emptied": {"height_A": -0.97, "neighbours_A": {"O": [2.33], "Al": [2.54], "Rh": [2.61, 2.61, 2.62, 2.62, 2.66, 2.67, 2.71, 2.84, 2.84]}, "next_atom_beyond_those_A": 3.47, "Voronoi_volume_A3": 13.5}, "nearest_atom_to_that_site_now_A": 2.31, "Sn_to_that_A": 2.45, "host_atoms_well_off_their_sites": 1, "over_the_lowest_form_eV": {"r²SCAN": 0.0}}, {"form": "B", "Sn": {"height_A": -0.8, "neighbours_A": {"O": [2.21], "Rh": [2.63, 2.65, 2.74, 2.76, 2.78, 2.8, 2.81, 2.91]}, "next_atom_beyond_those_A": 3.29, "Voronoi_volume_A3": 15.8, "from_the_nearest_Rh_site_A": 0.23, "Bader_charge_e": 1.04, "moment_muB": -0.0}, "emptiest_Rh_site_before_it_was_emptied": {"height_A": -0.97, "neighbours_A": {"O": [2.33], "Al": [2.54], "Rh": [2.61, 2.61, 2.62, 2.62, 2.66, 2.67, 2.71, 2.84, 2.84]}, "next_atom_beyond_those_A": 3.47, "Voronoi_volume_A3": 13.5}, "nearest_atom_to_that_site_now_A": 2.31, "Sn_to_that_A": 2.48, "host_atoms_well_off_their_sites": 1, "over_the_lowest_form_eV": {"r²SCAN": 0.02}}, {"form": "C", "Sn": {"height_A": -0.82, "neighbours_A": {"O": [2.21], "Rh": [2.62, 2.64, 2.69, 2.77, 2.79, 2.81, 2.83, 2.85]}, "next_atom_beyond_those_A": 3.33, "Voronoi_volume_A3": 15.7, "from_the_nearest_Rh_site_A": 0.15, "Bader_charge_e": 1.03, "moment_muB": -0.0}, "emptiest_Rh_site_before_it_was_emptied": {"height_A": -0.97, "neighbours_A": {"O": [2.33], "Al": [2.54], "Rh": [2.61, 2.61, 2.62, 2.62, 2.66, 2.67, 2.71, 2.84, 2.84]}, "next_atom_beyond_those_A": 3.47, "Voronoi_volume_A3": 13.5}, "nearest_atom_to_that_site_now_A": 2.34, "Sn_to_that_A": 2.61, "host_atoms_well_off_their_sites": 1, "over_the_lowest_form_eV": {"r²SCAN": 0.1}}, {"form": "D", "Sn": {"height_A": -0.81, "neighbours_A": {"O": [2.2], "Rh": [2.6, 2.65, 2.7, 2.77, 2.79, 2.83, 2.83, 2.86]}, "next_atom_beyond_those_A": 3.33, "Voronoi_volume_A3": 15.7, "from_the_nearest_Rh_site_A": 0.16, "Bader_charge_e": 1.04, "moment_muB": -0.0}, "emptiest_Rh_site_before_it_was_emptied": {"height_A": -0.97, "neighbours_A": {"O": [2.33], "Al": [2.54], "Rh": [2.61, 2.61, 2.62, 2.62, 2.66, 2.67, 2.71, 2.84, 2.84]}, "next_atom_beyond_those_A": 3.47, "Voronoi_volume_A3": 13.5}, "nearest_atom_to_that_site_now_A": 2.35, "Sn_to_that_A": 2.58, "host_atoms_well_off_their_sites": 1, "over_the_lowest_form_eV": {"r²SCAN": 0.1}}, {"form": "E", "Sn": {"height_A": -0.97, "neighbours_A": {"O": [2.38], "Rh": [2.59, 2.61, 2.66, 2.71, 2.73, 2.82, 2.86, 2.95], "Al": [2.81]}, "next_atom_beyond_those_A": 3.37, "Voronoi_volume_A3": 15.9, "from_the_nearest_Rh_site_A": 0.17, "Bader_charge_e": 0.92, "moment_muB": -0.0}, "emptiest_Rh_site_before_it_was_emptied": {"height_A": -0.97, "neighbours_A": {"O": [2.33], "Al": [2.54], "Rh": [2.61, 2.61, 2.62, 2.62, 2.66, 2.67, 2.71, 2.84, 2.84]}, "next_atom_beyond_those_A": 3.47, "Voronoi_volume_A3": 13.5}, "nearest_atom_to_that_site_now_A": 2.39, "Sn_to_that_A": 2.46, "over_the_lowest_form_eV": {"r²SCAN": 0.94}}, {"form": "F", "Sn": {"height_A": -0.8, "neighbours_A": {"O": [2.19]}, "next_atom_beyond_those_A": 2.66, "Voronoi_volume_A3": 14.6, "from_the_nearest_Rh_site_A": 0.18, "moment_muB": -0.0}, "emptiest_Rh_site_before_it_was_emptied": {"height_A": -3.13, "neighbours_A": {"Rh": [2.69, 2.69, 2.69, 2.69, 2.69, 2.69, 2.69, 2.69, 2.69, 2.71, 2.71, 2.71]}, "next_atom_beyond_those_A": 3.71, "Voronoi_volume_A3": 13.8}, "nearest_atom_to_that_site_now_A": 2.6, "Sn_to_that_A": 3.87, "host_atoms_well_off_their_sites": 1, "over_the_lowest_form_eV": {"r²SCAN": 1.17}}], "main_hops": [{"hop": 1, "between_forms": ["B", "E"], "atoms_that_move_A": [["Sn", 2.32], ["Al", 1.23]], "Sn_at_the_top": {"height_A": -0.98, "neighbours_A": {"O": [2.41], "Rh": [2.57, 2.6, 2.64, 2.71, 2.74, 2.86, 2.91, 3.02], "Al": [2.78]}, "next_atom_beyond_those_A": 3.36, "Voronoi_volume_A3": 16.1, "Bader_charge_e": 0.91, "moment_muB": -0.0}, "top_over_its_two_ends_eV": {"r²SCAN": [1.41, 0.49]}, "top_over_the_lowest_form_eV": {"r²SCAN": 1.43}}, {"hop": 2, "between_forms": ["F", "C"], "atoms_that_move_A": [["Rh", 2.59]], "Rh_at_the_top": {"height_A": -1.99, "neighbours_A": {"Rh": [2.5, 2.52, 2.52, 2.54, 2.78, 2.93, 2.93], "Al": [2.8], "Sn": [2.95]}, "next_atom_beyond_those_A": 3.49, "Voronoi_volume_A3": 16.9, "Bader_charge_e": -0.11, "moment_muB": 0.05}, "top_over_its_two_ends_eV": {"r²SCAN": [0.61, 1.68]}, "top_over_the_lowest_form_eV": {"r²SCAN": 1.78}}, {"hop": 3, "between_forms": ["D", "F"], "atoms_that_move_A": [["Rh", 2.6]], "Rh_at_the_top": {"height_A": -1.98, "neighbours_A": {"Rh": [2.5, 2.52, 2.52, 2.54, 2.79, 2.92, 2.95], "Al": [2.8], "Sn": [2.93]}, "next_atom_beyond_those_A": 3.48, "Voronoi_volume_A3": 16.9, "Bader_charge_e": -0.11, "moment_muB": 0.05}, "top_over_its_two_ends_eV": {"r²SCAN": [1.68, 0.61]}, "top_over_the_lowest_form_eV": {"r²SCAN": 1.78}}], "lowest_route_along_[-101]": {"hops_in_a_repeat": 10, "repeat_A": {"[-101]": 4.03, "[1-21]": 2.33}, "highest_hop": 3, "migration_barrier_eV": {"r²SCAN": 1.78, "PBEsol": 1.96, "RPBE": 1.66}}, "lowest_route_along_[1-21]": {"hops_in_a_repeat": 10, "repeat_A": {"[-101]": 4.03, "[1-21]": 2.33}, "highest_hop": 3, "migration_barrier_eV": {"r²SCAN": 1.78, "PBEsol": 1.96, "RPBE": 1.66}}}, {"defect": "Sn as an interstitial, or on a site beside an interstitial Rh atom", "not_calculated": "The learned potential put this defect's forms, and any routes that it found, over 1 eV above another's."}], "no_result": "These searches give no activation energy along the interface, since its energies there include the clean cell's own gain.", "run_times": ["search for forms and paths on the learned potential PET-MAD, 15 runs (107 to 164 atoms): 2 to 3,283 s each on 8 vCPUs (AMD EPYC, Intel Xeon).", "search for forms and paths on the learned potential PET-MAD, 2 runs (163 to 165 atoms): 1,158 to 5,432 s each on 16 vCPUs (AMD EPYC).", "force constants on the learned potential PET-MAD, from which DFT's optimiser starts, 8 runs (163 to 164 atoms): 50 to 233 s each on 8 vCPUs (AMD EPYC, Intel Xeon).", "r²SCAN relaxations of forms, paths and saddles in the DFT code, 11 runs (163 to 164 atoms): 17 to 132 s each on one H100.", "r²SCAN single point, with a search for lower electronic states, in the DFT code, 15 runs (107 to 164 atoms): 39 to 149 s each on one H100.", "PBEsol stresses of the perfect crystal, for its lattice, in the DFT code (1 atoms): 6 s on 16 vCPUs (AMD EPYC).", "PBEsol single point, with a search for lower electronic states, in the DFT code, 9 runs (107 to 164 atoms): 22 to 40 s each on one H100.", "RPBE stresses of the perfect crystal, for its lattice, in the DFT code (1 atoms): 5 s on 16 vCPUs (AMD EPYC).", "RPBE single point, with a search for lower electronic states, in the DFT code, 9 runs (107 to 164 atoms): 24 to 43 s each on one H100.", "r²SCAN single point, with a search for lower electronic states, in the DFT code, 2 runs (108 to 164 atoms): 37 to 96 s each on one H200.", "PBEsol single point, with a search for lower electronic states, in the DFT code (164 atoms): 34 s on one H200.", "RPBE single point, with a search for lower electronic states, in the DFT code (164 atoms): 40 s on one H200.", "r²SCAN relaxations of forms, paths and saddles in the DFT code, 5 runs (107 to 108 atoms): 302 to 673 s each on 8 vCPUs (AMD EPYC, AMD EPYC 9755, Intel Xeon)."]}